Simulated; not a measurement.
{"formula": "BaAuAl", "space_group": "P2_13", "property": "relaxed structure and formation energy", "method": {"name": "r²SCAN", "program": "our DFT code", "known_error": "On alloys and other crystals with few anions or none in our tests, it missed measured formation enthalpies by 0.05 eV per atom and volumes by 1.5% on average. Its competing phases and elements may have used any of our builds. Put on one zero, their energies agreed within 0.13 meV per atom in nine of ten, but about one magnetic run in fifty ended in another state."}, "notes": ["A learned potential took the relaxation's first steps, and DFT finished it. No distortion of lower symmetry was looked for, except any that an order of spins or orbitals brings, so the crystal may be unstable against one.", "The values with spin–orbit coupling rest on a further run, with no atom moved. All the others leave it out. In our tests on six compounds, our DFT code and VASP differed by 0.01 eV per atom on average in the coupling's effect on the formation energy.", "The hull is built from a list of measured and predicted phases of these elements, in the same method. Most of those were relaxed by a learned potential and then loosely by DFT, which in a few left the potential's cell as it was.", "In our tests the cohesive energies of 22 transition metals missed by 0.4 eV per atom on average, and a compound carries its elements' errors in proportion.", "The states at the Fermi level are averaged over about 0.1 eV.", "The formation energy is relative to bcc Ba, fcc Au and fcc Al."], "structure": {"cell": {"a": 7.006}, "sites": [["Ba", "4a", 0.1068, 0.1068, 0.1068], ["Au", "4a", 0.837, 0.837, 0.837], ["Al", "4a", 0.4046, 0.4046, 0.4046]], "relaxed_in": "r²SCAN", "before_relaxation": {"source": "a calculated one from the Open Quantum Materials Database", "space_group": "P2_13", "cell": {"a": 7.047}, "sites": [["Ba", "4a", 0.1101, 0.1101, 0.1101], ["Au", "4a", 0.8365, 0.8365, 0.8365], ["Al", "4a", 0.4068, 0.4068, 0.4068]]}}, "values": {"formation_energy_eV_per_atom": -0.702, "energy_above_hull_meV_per_atom": 0, "cohesive_energy_eV_per_atom": 3.72, "band_gap_eV": 0.0, "states_at_fermi_level_per_eV_per_atom": 0.22, "unenhanced_sommerfeld_coefficient_mJ_per_K2_per_mol_of_atoms": 0.53, "density_g_per_cm3": 6.98, "volume_Å3_per_atom": 28.65, "magnetic_order": "none", "formation_energy_with_spin_orbit_eV_per_atom": -0.725, "band_gap_with_spin_orbit_eV": 0.0, "states_at_fermi_level_with_spin_orbit_per_eV_per_atom": 0.23, "dimensions_of_bonding": 3, "is_polar": false, "nearest_neighbours_Å": {"Au–Al": 2.52, "Ba–Au": 3.27}, "neighbours": {"Ba": "4 Au (1 at 3.27 and 3 at 3.52 Å) and 4 Al (1 at 3.61 and 3 at 3.71 Å)", "Au": "3 Al at 2.52 Å and 4 Ba (1 at 3.27 and 3 at 3.52 Å)", "Al": "3 Au at 2.52 Å and 4 Ba (1 at 3.61 and 3 at 3.71 Å)"}, "lowest_mixture_of_other_formulas": [{"formula": "Ba3Au3Al4", "space_group": "R3m", "share_of_atoms": 0.833, "formation_energy_eV_per_atom": -0.638, "structure_is_from": "our own calculations"}, {"formula": "BaAu", "space_group": "Pnma", "share_of_atoms": 0.167, "formation_energy_eV_per_atom": -0.789, "structure_is_from": "the Materials Project"}], "energy_above_that_mixture_meV_per_atom": -38}, "notes_on_the_results": {"notes": ["Learned potentials relaxed some other structures of this formula and put them higher, and DFT didn't calculate them. The nearest is in space group Pnma, and is estimated to lie about 80 meV per atom higher.", "The relaxed crystal is itself among the listed phases, one from OQMD.", "No lower state came from starting with parallel spins.", "It has no gap, as the valence and conduction bands overlap, by at least 0.64 eV.", "With spin–orbit coupling it has no gap, as the valence and conduction bands overlap by at least 0.65 eV. Without it there is none, as they overlap by at least 0.64 eV. The two overlaps come from different k-points, so a change in them needn't all be the coupling's."]}, "run_times": {"relaxation_and_ground_state": ["The learned potential PET-MAD, first guess at the structure, which DFT may not use (12 atoms): 13 s on 4 vCPUs (AMD EPYC).", "Our DFT code, r²SCAN single point, 5 runs (12 atoms): from 13 s (5×5×5 k-mesh, light settings) to 19 s (250 k-points) on 4 vCPUs (AMD EPYC), summing to 83 s.", "Our DFT code, r²SCAN relaxation (12 atoms, 108 k-points, 4 steps): 9 s on 16 vCPUs (AMD EPYC).", "Our DFT code, r²SCAN single point with band energies, 2 runs (12 atoms, 128 k-points): 10 s (bands at 58 k-points) and 15 s (bands at 162 k-points) on 16 vCPUs (AMD EPYC).", "Our DFT code, r²SCAN single point with band energies, 2 runs (12 atoms, 128 k-points): 17 s (bands at 6 k-points) and 18 s (bands at 9 k-points) on 4 vCPUs (AMD EPYC).", "Our DFT code, r²SCAN single point with density of states (12 atoms, 54 k-points, 432-point k-mesh for the density of states): 21 s on 4 vCPUs (AMD EPYC).", "Our DFT code, r²SCAN+SOC single point with density of states (12 atoms, 54 k-points, 432-point k-mesh for the density of states): 24 s on 16 vCPUs (AMD EPYC).", "Our DFT code, r²SCAN+SOC single point with band energies (12 atoms, 54 k-points, bands at 11 k-points): 15 s on 16 vCPUs (AMD EPYC).", "Together these used 30 vCPU-minutes."]}}